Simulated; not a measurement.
{"formula": "LaYO3", "space_group": "P2_1/m", "property": "Seebeck coefficient against doping and temperature", "of": {"carriers": "electrons"}, "method": {"name": "Boltzmann equation at a constant relaxation time, on r²SCAN's bands with spin–orbit coupling", "program": "The DFT code and BoltzTraP2 26.3.1", "known_error": "In our only tests with gaps over 1 eV in r²SCAN, on three oxides and TiCoSb, whose gaps reach 2.2 eV, it fell short of all 14 measured coefficients, typically by a third. Our checks add no k-points between the lines that a note describes, so a value can occasionally be off by several times what they show, above all where many bands cross near an edge, as in a supercell."}, "notes": ["Each mass is that of one parabolic band with as many electrons and the same conductivity or Seebeck coefficient.", "The values without an axis are for grains of all orientations side by side. In so low a symmetry the axes are the conductivity's principal ones, which are found anew at each doping and temperature.", "While one sign of carrier conducts, the coefficient depends on how the relaxation time changes with energy, and not on its length. The second set of values has scattering in proportion to the density of states, which in doped crystals missed measurements by more, nearly always falling short, and sometimes had the wrong sign.", "The highest power factor is sought among the dopings of 10¹⁷ to 10²¹ per cm³ that give the coefficient the carriers' own sign, and leave the Fermi level within 0.5 eV of the gap.", "Doping only moves the Fermi level in the static crystal's bands, which is crude at 10²¹ per cm³. Phonon drag and polarons are left out, and whether the crystal can be so doped or so heated isn't calculated.", "The remaining notes are on the crystal's structure and ground state.", "The gap in r²SCAN is typically 20 to 30% too narrow, by our tests."], "caution": "The crystal's structure or ground state is in some doubt; see the notes after the results.", "values": {"net_doping_per_cm3": [1e+18, 1e+19, 1e+20, 1e+21], "seebeck_coefficient_microvolt_per_K": {"300 K": [-439, -246, -88, -20], "600 K": [-530, -334, -152, -40], "900 K": [-584, -387, -198, -58]}, "seebeck_coefficient_with_scattering_by_density_of_states_microvolt_per_K": {"300 K": [-393, -202, -57, -9], "600 K": [-480, -284, -108, -16], "900 K": [-530, -332, -146, -26]}, "seebeck_coefficient_by_axis_microvolt_per_K": {"best conducting": {"300 K": [-441, -248, -90, -27], "600 K": [-534, -338, -158, -50], "900 K": [-592, -395, -207, -71]}, "second": {"300 K": [-439, -246, -88, -24], "600 K": [-531, -335, -154, -45], "900 K": [-587, -389, -201, -63]}, "third": {"300 K": [-438, -244, -85, 3], "600 K": [-524, -328, -144, -3], "900 K": [-570, -372, -181, -13]}}, "conductivity_over_relaxation_time_1e18_per_ohm_m_s": {"300 K": [0.042, 0.42, 4.0, 28], "600 K": [0.04, 0.4, 3.8, 28], "900 K": [0.038, 0.37, 3.6, 27]}, "conductivity_over_relaxation_time_by_axis_1e18_per_ohm_m_s": {"best conducting": {"300 K": [0.045, 0.45, 4.3, 37], "600 K": [0.043, 0.43, 4.2, 37], "900 K": [0.042, 0.42, 4.1, 36]}, "second": {"300 K": [0.043, 0.42, 4.1, 31], "600 K": [0.041, 0.41, 3.9, 31], "900 K": [0.039, 0.39, 3.8, 30]}, "third": {"300 K": [0.038, 0.38, 3.5, 16], "600 K": [0.035, 0.35, 3.3, 15], "900 K": [0.032, 0.32, 3.0, 14]}}, "fermi_level_above_the_conduction_band_bottom_eV": {"300 K": [-0.07, 0.0, 0.11, 0.46], "600 K": [-0.19, -0.07, 0.09, 0.45], "900 K": [-0.33, -0.15, 0.05, 0.44]}, "conductivity_mass_in_electron_masses": {"300 K": [0.67, 0.68, 0.71, 1.0], "600 K": [0.71, 0.71, 0.74, 1.0], "900 K": [0.75, 0.75, 0.78, 1.0]}, "seebeck_mass_in_electron_masses": {"300 K": [0.66, 0.66, 0.67, 0.67], "600 K": [0.67, 0.67, 0.67, 0.66], "900 K": [0.67, 0.67, 0.68, 0.65]}, "highest_power_factor_over_relaxation_time_1e10_W_per_m_K2_s": {"300 K": 3.3, "600 K": 8.9, "900 K": 15}, "doping_at_that_power_factor_per_cm3": {"300 K": 5e+19, "600 K": 1e+20, "900 K": 2e+20}, "seebeck_coefficient_at_that_power_factor_microvolt_per_K": {"300 K": -130, "600 K": -140, "900 K": -148}, "gap_of_these_bands_eV": 3.23}, "structure": {"cell": {"a": 5.818, "b": 3.965, "c": 8.258, "beta": 100.87}, "sites": [["La", "2e", 0.2248, 0.25, 0.3928], ["Y", "2e", 0.3946, 0.25, 0.833], ["O", "2e", 0.0651, 0.25, 0.6587], ["O", "2e", 0.4341, 0.25, 0.1156], ["O", "2e", 0.5532, 0.25, 0.6183]], "relaxed_in": "r²SCAN", "starting_structure": "a calculated one from the Alexandria database"}, "ground_state": {"method": "r²SCAN", "program": "dft", "energy_above_hull_meV_per_atom": 97, "magnetic_order": "none"}, "notes_on_the_results": {"notes": ["The bands have a gap of 3.23 eV, against a gap of 3.24 eV without spin–orbit coupling. r²SCAN puts empty f bands too low and filled ones too high, so these results would be unreliable if the narrow f bands of La lay near a band edge, which this calculation doesn't tell.", "Within 0.3 eV of their bottom, the conduction bands have minima at Γ (one valley).", "The sums count the calculated bands' states within 1.2 eV of the band edges, with BoltzTraP2's limit on the Fermi function's argument (fd._FD_XMAX) set to 60. For the second set, our script finds the mean squared velocity at each energy in bins of 0.005 meV, on up to eight randomly shifted k-meshes.", "BoltzTraP2 interpolated the bands from 864 k-points that symmetry leaves distinct, and misses further points near the edges by about 1 meV. The crystal's lattice planes lie up to 8.1 Å apart, so each k-point near a band edge was put on a line of 12 across the zone, at right angles to those planes. As a check, the sums were repeated with lines of half as many, and with a Fourier series that is smoother from one line to the next, each time with other random shifts. That changes the given tables of Seebeck coefficients and conductivities by 1% or less, with a coefficient's size taken as at least 86 μV/K and at most 500.", "The remaining notes are on the crystal's structure and ground state.", "Another structure of this formula, one from the Materials Project in space group Pnma, lies 81 meV per atom below the crystal."]}, "run_times": {"this_property": ["r²SCAN+SOC single point with band energies, 3 runs (10 atoms, 48 k-points): from 8 s (bands at 5 k-points) to 38 s (bands at 277 k-points) on 16 vCPUs (AMD EPYC), summing to 57 s.", "r²SCAN+SOC single point with band energies, 3 runs (10 atoms, 48 k-points): from 3.8 min (bands at 184 k-points) to 4.2 min (bands at 185 k-points) on 4 vCPUs (Intel Xeon), summing to 12 min.", "BoltzTraP2, band interpolation and Boltzmann transport, 3 runs (10 atoms, 11 bands): from 35 s to 37 s (both of those: 864 irreducible k-points) on 4 vCPUs (AMD EPYC), summing to 1.8 min.", "BoltzTraP2, band interpolation and search for valleys (10 atoms, 11 bands, 316 irreducible k-points): 3 s on 4 vCPUs (Intel Xeon).", "Together these used 70 vCPU-minutes."]}}